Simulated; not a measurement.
{"formula": "SbO2F", "space_group": "Pnna", "property": "band gap", "method": {"name": "HSE06, without phonons or spin–orbit coupling, but for the values that name the coupling", "program": "dft", "known_error": "In our tests on 31 oxides and halides of Zn, Cd, Ga, In, Ge, Sn or Sb, HSE06's gap was nearly always narrower than the measured one, by 0.55 eV on average."}, "notes": ["HSE06's band edges were sought on its k-mesh, at points where the ground state's bands lie at or near their edges, and where its own levels pointed to a narrower gap. So a place that symmetry doesn't fix is usually taken from those bands, and is only rough.", "The change that spin–orbit coupling makes to the gap is from HSE06 made self-consistent with it.", "Coordinates of k are in the reciprocal axes of the conventional cell."], "caution": "The crystal's structure or ground state is in some doubt; see the notes after the results.", "structure": {"cell": {"a": 5.43, "b": 4.819, "c": 8.6}, "sites": [["Sb", "4c", 0.25, 0, 0.0664], ["O", "8e", 0.0473, 0.2205, 0.9224], ["F", "4d", 0.1326, 0.25, 0.25]], "relaxed_in": "r²SCAN", "starting_structure": "a calculated one from the Alexandria database"}, "values": {"band_gap_eV": 3.52, "gap_type": "indirect", "valence_top_at": "near k = (0, 0.43, 0)", "conduction_bottom_at": "Γ", "least_direct_gap_eV": 3.69, "least_direct_gap_at": "Γ", "band_gap_with_spin_orbit_eV": 3.53, "least_direct_gap_with_spin_orbit_eV": 3.7}, "ground_state": {"method": "r²SCAN", "program": "dft", "energy_above_hull_meV_per_atom": 132, "band_gap_eV": 2.43, "band_gap_with_spin_orbit_eV": 2.44, "magnetic_order": "none"}, "notes_on_the_results": {"notes": ["The remaining notes are on the crystal's structure and ground state.", "The crystal lies 132 meV per atom above another structure of this formula, one from our own calculations in space group P2_1/c, whose strongest bonds, judged by their lengths, form layers."]}, "run_times": {"this_property": ["HSE06 single point with band energies, 2 runs (16 atoms): 15 s (18 k-points, bands at 1 k-point) and 38 s (75 k-points, bands at 8 k-points) on 16 vCPUs (Intel Xeon).", "HSE06+SOC single point with band energies (16 atoms, 18 k-points, bands at 1 k-point): 97 s on 16 vCPUs (Intel Xeon).", "Together these used 40 vCPU-minutes."]}}